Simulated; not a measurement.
{"formula": "LaCu5P3", "space_group": "Cmcm", "property": "Bader charges", "method": {"name": "r²SCAN, with Bader's analysis of the density", "program": "our DFT code", "known_error": "In our tests on over 100 crystals, our DFT code's and VASP's mean charges of an element differed by 0.01 e in the median, and by about 0.3 e at most, in perchlorates, where our DFT code's match a calculation with all the electrons."}, "notes": ["Sites are numbered by element in the order of the structure's list, and are given only where an element's atoms differ by 0.05 e or more.", "A Bader charge is not an oxidation state: in a salt it's usually smaller, and in an alloy it also counts how the atoms share the space.", "Our own script averages the atoms' charges, and gives any maximum of the density on a bond between two like atoms of a non-metal or metalloid to those atoms.", "Electrons between the atoms, as in an electride, count as an atom's unless the density has a maximum there."], "structure": {"cell": {"a": 3.835, "b": 12.182, "c": 11.501}, "sites": [["La", "4c", 0, 0.1659, 0.25], ["Cu", "4a", 0, 0, 0], ["Cu", "8f", 0, 0.1909, 0.5608], ["Cu", "8f", 0, 0.4438, 0.1437], ["P", "4c", 0, 0.8841, 0.25], ["P", "8f", 0, 0.3783, 0.5524]], "relaxed_in": "r²SCAN", "starting_structure": "a calculated one from the Alexandria database"}, "values": {"mean_charges_e": {"La": 1.64, "Cu": 0.23, "P": -0.93}, "charges_of_unlike_sites_e": {"Cu1": 0.28, "Cu2": 0.22, "Cu3": 0.22}, "mean_basin_volumes_Å3": {"La": 21.2, "Cu": 11.7, "P": 18.3}}, "ground_state": {"method": "r²SCAN", "program": "our DFT code", "energy_above_hull_meV_per_atom": 2, "magnetic_order": "none"}, "run_times": {"this_property": ["Our DFT code, r²SCAN single point with Bader charges (18 atoms, 324 k-points): 24 s on 16 vCPUs (AMD EPYC)."]}}